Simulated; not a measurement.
{"formula": "YMgGa", "space_group": "P-62m", "property": "surface energy and work function", "of": {"face": "(1 0 -1 0)", "terminations": ["YMgGa, with Mg at 1.53 Å beneath it as cut", "Mg, with Ga at 0.57 Å beneath it as cut"]}, "method": {"name": "r²SCAN on a slab", "program": "dft", "known_error": "In our r²SCAN tests, work functions were 0.2 eV too low on average and up to 0.7 (37 faces of 16 crystals), and five elements' mean surface energies within 21% of measurement; compounds' are untested."}, "notes": ["The surface stress is rough: in our test on one face of a metal, it went from 0.8 to 1.9 N/m with the mesh and the thickness.", "The slab's two sides differ, so its energy and stress are their means, and any pair of numbers is in the order of the terminations.", "The slab is bare and stoichiometric. A learned potential (PET-OMat) chose its cut and starting positions, from which r²SCAN relaxed it, with its middle held. A reconstruction may have been missed, and no other thickness was tried."], "values": {"mean_surface_energy_J_per_m2": 1.38, "work_function_eV": [3.49, 3.86], "mean_tensile_surface_stress_averaged_over_directions_N_per_m": 0.5, "outer_atoms_move_out_from_slab_middle_A": [{"Mg": -0.03, "Y": -0.15, "Ga": -0.05}, {"Mg": 0.06}]}, "structure": {"cell": {"a": 7.269, "c": 4.425}, "sites": [["Y", "3f", 0.426, 0, 0], ["Mg", "3g", 0.757, 0, 0.5], ["Ga", "1a", 0, 0, 0], ["Ga", "2d", "1/3", "2/3", 0.5]], "relaxed_in": "r²SCAN", "starting_structure": "a measured one from the Crystallography Open Database", "slab": {"atoms": 18, "thickness_A": 12.6, "surface_cell": {"a": 4.42, "b": 7.27, "gamma": 90.0}}}, "ground_state": {"method": "r²SCAN", "program": "dft", "energy_above_hull_meV_per_atom": 0, "magnetic_order": "none"}, "notes_on_the_results": {"notes": ["The cut breaks 12.4 Y–Mg (3.48 Å), 9.3 Mg–Ga (2.81 to 2.83 Å), 9.3 Y–Ga (3.10 Å), 6.2 Mg–Mg (3.06 Å) and 6.2 Y–Y (3.75 Å) bonds per nm², for the two new faces together.", "Another cut of this face gives 1.37 J/m², as the mean of its two sides.", "Another cut of this face gives 1.42 J/m²."]}, "run_times": {"this_property": ["The learned potential PET-OMat, first guess at the structure, which DFT may not use (9 atoms): 8 s on 4 vCPUs (AMD EPYC).", "The learned potential PET-OMat, screening and relaxations of candidate slabs, 3 runs (at most 112 atoms): from 25 s (1 face) to 3.6 min (11 faces) on 16 vCPUs (AMD EPYC), summing to 4.9 min.", "r²SCAN relaxation in a fixed cell, 5 runs (cell with vacuum): from 27 s (18 atoms, 45 k-points, 5 steps) to 45 s (36 atoms, 25 k-points, 4 steps) on 16 vCPUs (AMD EPYC), summing to 2.6 min.", "r²SCAN single point, 5 runs (cell with vacuum): from 26 s (27 atoms, 64 k-points) to 55 s (36 atoms, 49 k-points) on 16 vCPUs, summing to 3.1 min.", "r²SCAN single point, 3 runs (9 atoms): from 17 s (960 k-points) to 56 s (1,176 k-points) on 4 vCPUs (AMD EPYC), summing to 2.1 min.", "Together these used 3.0 vCPU-hours.", "These runs were for 5 cuts of its faces together."]}}